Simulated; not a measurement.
{"material": "amorphous SiO₂/largely crystalline HfO₂ with an oxide layer of Tb, at 10.9×10¹⁴ cations/cm²", "family": "thinner and thicker dipole layers between amorphous silica and largely crystalline hafnia", "design": {"dopant": "Tb", "codopant": null, "share": 50, "cations": 12}, "added_cations_1e14_per_cm2": {"Tb": 10.88}, "method": "Learned potentials made this structure. NEP89 quenched the two films, and PET-MAD relaxed them, and then, with every mass set to 25 u, melted the middle of the stack at 5000 K, held it at 3200 K for 4.5 ps, cooled it to 1400 K in 9 ps and then to 100 K, and relaxed it. r²SCAN in our DFT code at 500 eV (PAW, Γ point, dipole correction) then relaxed it for up to 12 steps, towards 0.12 eV/Å. Atoms tagged 0 stayed where the potentials put them, and those tagged 2 moved as one body. The undoped stacks' and crystalline oxides' values were calculated beforehand in our DFT code, with the same PAW files. A threshold shift is the vacuum step of a blank, which is the same stack with a layer of HfO₂, less this stack's. The learned potential is poor for open 4f shells, so it melted Y in place of Tb, and only the DFT relaxation tells the two apart. There Tb is trivalent, with its 4f electrons held in the core, so their levels are left out of the gap. The blank's layer has as many cations as this one. What HSE06 adds to the blank is taken from a blank with eight. No cell was tested for whether bonds still join the silica to the hafnia.", "check_against_measurements": "At this dose the method failed its check. With La, Al and Y, mean shifts from the blank were 0.37 V off, where predicting no shift gives 0.29, though the three came out in the measured order. From the stack with no layer, which wasn't the check's zero, they were 0.20 V off. The measured values were interpolated or scaled from other doses, and the other elements and quantities are unchecked at this one. No measured shift was compared for Tb.", "limits": "There is no silicon channel, gate metal or fixed charge, and the layer was put at the interface by hand. The potentials have no explicit long-range electrostatics. PET-MAD's energies favour large dipoles more than r²SCAN's do, so it probably exaggerates differences between layers. The slab's free faces can set its gap. The melt's height is fixed by an assumed volume for each oxide, which the added thickness mostly repeats.", "note": "This is one small glass. Its step scatters from glass to glass by 0.6 to 1.2 V, depending on the layer, so only the mean of many is a prediction. A state's shares are as our DFT code divides it among the atoms, and another division would give other shares.", "caution": "Some of these results are doubtful; see the notes after them.", "zero_of_the_shifts": "The blank only adds HfO₂ to HfO₂, which should shift nothing, yet its vacuum step lies 0.41 ± 0.05 V from that of the stack with no layer, for an unknown cause. So the zero of these shifts is unsure by about that much, and those from the blank were mostly more negative than the measured ones.", "threshold_shift_of_all_cells_V": {"mean": -0.633, "standard_error": 0.089, "cells": 128, "mean_from_the_stack_with_no_layer": -0.223}, "r2SCAN": {"vacuum_step_hafnia_less_silica_eV": -2.166, "slab_gap_eV": 3.675, "highest_filled_state_shares": {"Si": 0.01, "O": 0.93, "Hf": 0.0, "Tb": 0.06}, "lowest_empty_state_shares": {"Si": 0.0, "O": 0.47, "Hf": 0.46, "Tb": 0.07}, "threshold_shift_V": 0.903, "largest_force_left_eV_per_angstrom": 0.082, "dopants": {"Tb": {"effective_coordination_number": 5.37, "oxygen_bond_angstrom": 2.281, "share_of_its_oxygens_on_Si": 0.45, "share_of_its_oxygens_on_Hf": 0.5}}, "Si_O_Si_bridges": 38, "oxygens_on_one_Si": 20, "O_O_bonds": 0}, "structure_from_the_learned_potentials": {"cell_angstrom": [10.5, 10.5, 31.0], "elements": "Si Si O O Si O Si O Si Si O O O O O O Si O O Si O O Si O O O O O Si O O O O Si O O Si Si O O Si O Si Si O O Si Si O O O O O O Si O O O O O O O Si O O Si O Si Si O O Si O O O Hf Hf O Hf Hf O Hf Hf O O O O O O Hf O O O O O O O O O Hf Hf O O O Hf Hf O O O Hf O O O O Hf O Hf O O Hf Hf O Hf Hf Hf Hf O O O O O Hf O Hf O O O O O Hf O O O Hf O Tb Tb Tb Tb Tb O Tb O O O O Tb O Tb Tb O O O Tb O Tb O O O O O O O Tb", "tags": "101011110001111000100001101100000001100111100011101010011100011000010001112212221112122122111221222121121112122221211122121121211122221121211122111111111111111111111111111111", "positions_angstrom": [[0.094, 4.933, 11.018], [3.743, 7.962, 6.348], [8.709, 8.426, 14.599], [6.683, 7.696, 8.243], [9.891, 4.625, 13.878], [1.293, 7.919, 9.628], [8.776, 0.489, 16.72], [2.682, 5.598, 9.321], [7.82, 4.75, 7.401], [2.595, 2.684, 7.678], [5.491, 1.182, 6.515], [2.53, 9.931, 12.314], [5.879, 6.622, 15.296], [4.414, 9.464, 14.172], [5.889, 9.732, 10.558], [7.615, 5.301, 8.92], [2.109, 6.927, 8.658], [10.08, 1.79, 8.514], [6.282, 6.956, 10.631], [6.416, 6.373, 9.128], [4.412, 10.348, 8.477], [3.906, 3.559, 7.997], [4.159, 0.345, 6.94], [8.685, 7.2, 17.004], [6.824, 8.343, 12.657], [9.396, 4.462, 7.238], [3.63, 5.194, 14.44], [3.995, 1.04, 10.767], [6.806, 7.455, 6.632], [1.114, 6.364, 7.526], [6.284, 1.548, 9.011], [2.072, 2.208, 9.114], [2.573, 7.153, 5.496], [4.028, 4.717, 9.118], [5.128, 5.672, 8.465], [0.034, 3.432, 10.415], [10.169, 7.696, 9.689], [6.64, 1.864, 7.446], [7.368, 5.939, 6.376], [5.391, 3.749, 19.551], [2.578, 0.91, 11.66], [9.47, 4.99, 12.282], [9.6, 8.046, 15.9], [9.496, 8.738, 6.703], [3.752, 9.564, 6.048], [1.523, 3.654, 7.004], [3.386, 8.797, 13.093], [0.609, 2.072, 9.755], [4.348, 4.202, 10.607], [0.493, 5.216, 5.308], [9.913, 6.169, 14.436], [6.892, 3.44, 7.168], [2.581, 2.105, 12.781], [9.544, 8.254, 8.265], [1.056, 6.641, 5.934], [10.06, 6.051, 9.965], [9.514, 8.345, 10.992], [1.076, 1.016, 10.917], [3.296, 7.754, 7.913], [2.926, 1.389, 6.787], [8.011, 1.134, 7.048], [7.534, 0.552, 15.668], [5.067, 5.199, 15.228], [10.473, 7.84, 5.751], [5.292, 7.533, 6.016], [9.605, 1.288, 7.02], [10.063, 10.273, 6.638], [5.174, 0.48, 9.751], [0.107, 3.94, 6.3], [7.954, 8.522, 6.161], [10.096, 2.412, 5.912], [5.794, 8.33, 11.397], [3.275, 10.066, 18.202], [8.582, 6.222, 21.58], [1.958, 4.132, 23.875], [8.678, 0.631, 25.257], [5.263, 4.099, 21.5], [4.677, 7.637, 23.681], [3.431, 0.633, 25.266], [6.092, 2.383, 24.156], [5.894, 6.076, 22.028], [9.004, 5.508, 18.263], [7.167, 2.527, 19.376], [9.929, 4.135, 23.67], [1.387, 1.336, 19.918], [9.928, 0.634, 23.674], [4.727, 2.386, 25.633], [5.895, 9.213, 21.969], [4.677, 0.637, 23.678], [0.845, 5.883, 24.156], [2.12, 7.68, 20.201], [4.955, 7.353, 19.948], [0.034, 9.79, 19.52], [9.926, 7.634, 23.671], [1.958, 7.635, 23.876], [1.838, 0.11, 15.323], [9.976, 2.386, 25.631], [7.536, 9.384, 25.68], [7.535, 5.879, 25.685], [8.885, 8.852, 18.76], [6.092, 9.383, 24.158], [0.725, 9.592, 22.018], [7.334, 6.209, 19.134], [2.285, 2.383, 25.692], [3.91, 7.498, 21.541], [10.376, 0.844, 21.247], [10.184, 7.101, 19.125], [2.286, 9.384, 25.691], [8.548, 8.7, 20.773], [3.43, 7.633, 25.268], [7.207, 0.633, 23.865], [4.677, 4.141, 23.681], [1.957, 0.633, 23.878], [0.582, 2.643, 22.024], [0.844, 2.383, 24.16], [2.092, 2.729, 16.95], [6.991, 7.402, 20.786], [7.422, 3.871, 20.935], [9.976, 9.379, 25.631], [8.681, 7.63, 25.257], [9.223, 4.382, 21.616], [7.534, 2.381, 25.679], [4.984, 0.502, 21.609], [2.073, 4.034, 21.334], [0.844, 9.382, 24.159], [1.584, 6.25, 18.636], [7.208, 4.133, 23.866], [6.864, 8.664, 18.841], [3.571, 2.788, 21.418], [10.027, 4.409, 19.77], [7.204, 7.631, 23.873], [3.43, 4.133, 25.267], [9.976, 5.88, 25.628], [8.68, 4.13, 25.255], [2.234, 4.41, 19.316], [9.482, 9.518, 16.77], [4.727, 5.884, 25.642], [8.171, 3.65, 17.857], [2.284, 5.884, 25.687], [2.096, 9.853, 19.723], [9.875, 1.67, 16.568], [3.441, 5.514, 21.598], [4.729, 9.386, 25.637], [6.09, 5.881, 24.164], [0.93, 4.129, 14.153], [6.384, 8.791, 14.793], [4.012, 3.274, 17.934], [5.523, 6.952, 17.77], [5.715, 10.41, 18.013], [8.815, 7.328, 12.674], [0.682, 7.848, 16.082], [1.636, 6.065, 15.176], [2.491, 7.803, 14.018], [4.288, 8.038, 11.94], [3.441, 9.735, 21.216], [8.094, 0.461, 18.217], [1.247, 1.995, 15.059], [5.912, 0.933, 19.927], [2.886, 9.042, 16.049], [0.437, 2.81, 18.326], [1.486, 5.246, 11.723], [5.88, 3.928, 14.672], [0.706, 5.58, 22.002], [7.307, 2.877, 15.807], [5.202, 8.815, 16.666], [3.184, 4.2, 12.401], [0.39, 5.168, 17.34], [4.838, 4.941, 16.866], [8.936, 1.827, 20.347], [8.892, 3.595, 14.548], [5.946, 2.277, 22.149], [5.848, 2.092, 17.502], [2.855, 6.872, 17.303], [10.403, 7.636, 21.385]]}, "structure_after_r2SCAN": {"cell_angstrom": [10.5, 10.5, 31.0], "elements": "Si Si O O Si O Si O Si Si O O O O O O Si O O Si O O Si O O O O O Si O O O O Si O O Si Si O O Si O Si Si O O Si Si O O O O O O Si O O O O O O O Si O O Si O Si Si O O Si O O O Hf Hf O Hf Hf O Hf Hf O O O O O O Hf O O O O O O O O O Hf Hf O O O Hf Hf O O O Hf O O O O Hf O Hf O O Hf Hf O Hf Hf Hf Hf O O O O O Hf O Hf O O O O O Hf O O O Hf O Tb Tb Tb Tb Tb O Tb O O O O Tb O Tb Tb O O O Tb O Tb O O O O O O O Tb", "tags": "101011110001111000100001101100000001100111100011101010011100011000010001112212221112122122111221222121121112122221211122121121211122221121211122111111111111111111111111111111", "positions_angstrom": [[0.096, 5.004, 10.928], [3.743, 7.962, 6.348], [8.881, 8.653, 14.43], [6.683, 7.696, 8.243], [10.119, 4.775, 13.777], [1.31, 7.928, 9.628], [8.852, 0.757, 16.576], [2.679, 5.584, 9.286], [7.82, 4.75, 7.401], [2.595, 2.684, 7.678], [5.491, 1.182, 6.515], [2.527, 10.005, 12.248], [5.967, 7.002, 15.186], [4.494, 9.679, 14.012], [5.927, 9.778, 10.52], [7.615, 5.301, 8.92], [2.109, 6.927, 8.658], [10.08, 1.79, 8.514], [6.326, 6.979, 10.63], [6.416, 6.373, 9.128], [4.412, 10.348, 8.477], [3.906, 3.559, 7.997], [4.159, 0.345, 6.94], [8.725, 7.507, 16.825], [6.862, 8.445, 12.602], [9.396, 4.462, 7.238], [3.831, 5.414, 14.306], [4.003, 1.085, 10.745], [6.806, 7.455, 6.632], [1.114, 6.364, 7.526], [6.284, 1.548, 9.011], [2.072, 2.208, 9.114], [2.573, 7.153, 5.496], [4.028, 4.717, 9.118], [5.128, 5.672, 8.465], [0.032, 3.502, 10.339], [10.183, 7.763, 9.682], [6.64, 1.864, 7.446], [7.368, 5.939, 6.376], [5.397, 4.183, 19.392], [2.572, 0.993, 11.62], [9.532, 5.038, 12.239], [9.712, 8.333, 15.777], [9.496, 8.738, 6.703], [3.752, 9.564, 6.048], [1.523, 3.654, 7.004], [3.464, 8.928, 12.996], [0.6, 2.11, 9.74], [4.361, 4.223, 10.602], [0.493, 5.216, 5.308], [10.043, 6.29, 14.36], [6.892, 3.44, 7.168], [2.575, 2.203, 12.721], [9.544, 8.254, 8.265], [1.056, 6.641, 5.934], [9.982, 6.136, 9.949], [9.554, 8.468, 10.966], [1.042, 1.084, 10.929], [3.296, 7.754, 7.913], [2.926, 1.389, 6.787], [8.011, 1.134, 7.048], [7.632, 0.83, 15.503], [5.275, 5.53, 15.057], [10.473, 7.84, 5.751], [5.292, 7.533, 6.016], [9.605, 1.288, 7.02], [10.063, 10.273, 6.638], [5.17, 0.508, 9.735], [0.107, 3.94, 6.3], [7.954, 8.522, 6.161], [10.096, 2.412, 5.912], [5.837, 8.38, 11.346], [3.351, 10.459, 18.088], [8.606, 6.677, 21.446], [1.969, 4.614, 23.72], [8.689, 1.113, 25.102], [5.28, 4.562, 21.335], [4.687, 8.119, 23.527], [3.442, 1.115, 25.112], [6.103, 2.865, 24.001], [5.903, 6.543, 21.875], [9.034, 5.918, 18.14], [7.192, 2.975, 19.24], [9.94, 4.617, 23.516], [1.427, 1.763, 19.757], [9.938, 1.116, 23.52], [4.738, 2.868, 25.478], [5.916, 9.705, 21.828], [4.688, 1.119, 23.524], [0.856, 6.365, 24.002], [2.146, 8.112, 20.062], [4.975, 7.801, 19.802], [0.074, 10.188, 19.401], [9.937, 8.116, 23.517], [1.968, 8.117, 23.722], [1.895, 0.416, 15.273], [9.986, 2.868, 25.476], [7.546, 9.866, 25.526], [7.545, 6.361, 25.531], [8.923, 9.26, 18.635], [6.103, 9.865, 24.004], [0.758, 10.074, 21.876], [7.357, 6.575, 19.009], [2.295, 2.866, 25.537], [3.938, 7.955, 21.388], [10.409, 1.293, 21.072], [10.213, 7.517, 18.97], [2.296, 9.866, 25.536], [8.566, 9.139, 20.63], [3.44, 8.115, 25.113], [7.218, 1.115, 23.71], [4.688, 4.623, 23.526], [1.968, 1.115, 23.723], [0.582, 3.107, 21.862], [0.855, 2.865, 24.005], [2.096, 3.159, 16.741], [7.018, 7.833, 20.624], [7.458, 4.314, 20.781], [9.987, 9.862, 25.476], [8.692, 8.112, 25.103], [9.25, 4.852, 21.48], [7.544, 2.863, 25.525], [4.99, 0.983, 21.46], [2.102, 4.485, 21.187], [0.854, 9.864, 24.005], [1.621, 6.642, 18.511], [7.218, 4.615, 23.711], [6.908, 9.012, 18.712], [3.586, 3.223, 21.277], [10.08, 4.863, 19.66], [7.214, 8.113, 23.718], [3.44, 4.615, 25.112], [9.987, 6.363, 25.473], [8.691, 4.613, 25.101], [2.27, 4.81, 19.171], [9.593, 9.811, 16.614], [4.738, 6.366, 25.488], [8.285, 4.025, 17.719], [2.295, 6.366, 25.532], [2.138, 10.283, 19.585], [9.924, 1.952, 16.518], [3.468, 5.962, 21.425], [4.74, 9.868, 25.482], [6.101, 6.363, 24.009], [1.21, 4.402, 13.977], [6.514, 9.133, 14.684], [4.056, 3.622, 17.743], [5.523, 7.28, 17.626], [5.755, 10.77, 17.901], [8.829, 7.389, 12.597], [0.782, 8.088, 16.014], [1.801, 6.268, 15.153], [2.603, 7.978, 13.99], [4.322, 8.104, 11.869], [3.467, 10.184, 21.076], [8.141, 0.722, 18.05], [1.166, 2.267, 14.917], [5.954, 1.38, 19.794], [2.982, 9.331, 15.914], [0.446, 3.246, 18.167], [1.497, 5.37, 11.565], [6.266, 4.394, 14.496], [0.736, 6.043, 21.859], [7.502, 3.181, 15.692], [5.258, 9.169, 16.537], [3.169, 4.331, 12.379], [0.448, 5.527, 17.246], [5.003, 5.224, 16.679], [8.966, 2.238, 20.131], [9.33, 3.588, 14.494], [5.969, 2.753, 21.994], [5.96, 2.47, 17.354], [2.994, 7.147, 17.229], [10.448, 8.1, 21.226]]}, "notes_on_the_results": {"known_limit": "Where our DFT code holds a lanthanide's 4f shell in the core, it uses pslibrary's PAW files with an added f projector. That projector was set by agreement with VASP, so a repeat in VASP isn't wholly independent. "}, "run_times": ["melt and quench of 2 cells with the learned potential PET-MAD, 64 runs (174 atoms): 2,714 to 5,619 s each on 4 vCPUs (AMD EPYC, Intel Xeon).", "r²SCAN relaxation in our DFT code, 128 runs (174 atoms): 144 to 793 s each on 16 vCPUs (AMD EPYC, Intel Xeon).", "HSE06 single point in our DFT code, 4 runs (174 atoms): 538 to 1,112 s each on 16 vCPUs (AMD EPYC, Intel Xeon)."]}